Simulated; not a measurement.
{"formula": "FeTiF6", "space_group": "C2", "property": "orbital make-up of the electronic states", "method": {"name": "r²SCAN+U (U = 2.5 eV on Fe and 1.4 eV on Ti), with Löwdin's projections of the states", "program": "our DFT code", "known_error": "In our tests on eleven compounds of Cr to Ni, VASP's U, which acts on other orbitals than our DFT code's, gave the d states 1 to 9 points more of the valence edge, in one made the lowest empty state another band's, and moved the d states' centre up by up to 0.4 eV and the anion's p down by up to 0.6 in the five where those were compared, while another choice of orbitals often changes a share by 10 to 60% of itself."}, "notes": ["Our DFT code projects the states on free atoms' orbitals, made orthogonal by Löwdin's method, and our own script averages over energy, so counts and shares are approximate.", "A shell's centre is the mean energy of the middle 80% of its filled states, over all its element's atoms, and its marks are the means around their 10% and 90% points. Its count includes its share of the bonds, so a formally empty shell has one too.", "What a shell has below the lowest energy that is counted, as in the 2s bands of N, O and F, is left out, so its count can be short.", "Energies are from the valence-band top, and states are counted down to −12 eV. A shell may have gaps between its marks, so its centre is a mean and needn't be a level. Weight in a distant band can pull a mark far out, and the centre too.", "The U lowers the filled states of the shell that it acts on and raises the empty ones, so these figures depend on its size.", "The shares of the highest filled and the lowest empty state are means over any states that are degenerate with them. Those within 0.3 eV can differ, since a flatter band nearby can outweigh that state.", "The rest of the states lies in shells that aren't named, such as most elements' outer s, or in no orbital, as between the atoms. Most metals' empty p shells aren't projected on, so their neighbours' counts and shares take in part of that weight.", "The remaining notes are on the crystal's structure and ground state.", "In our tests on five chlorides and bromides, the gap in r²SCAN with a U was up to 1.5 eV too narrow. We have tested no fluoride, whose gap may be several eV too narrow.", "r²SCAN+U can choose the wrong magnetic order, or give one to a crystal that really has none.", "With a U, an order of the d orbitals can distort a crystal far more than it really does."], "caution": "The crystal's structure or ground state is in some doubt; see the notes after the results.", "values": {"filled_shells": {"Fe 3d": {"electrons_per_atom": 6.1, "centre_eV": -3.38, "lower_mark_eV": -6.7, "upper_mark_eV": -0.4}, "Ti 3d": {"electrons_per_atom": 1.7, "centre_eV": -6.36, "lower_mark_eV": -7.5, "upper_mark_eV": -4.4}, "F 2p": {"electrons_per_atom": 5.6, "centre_eV": -5.29, "lower_mark_eV": -7.0, "upper_mark_eV": -4.0}}, "shares_within_0.3_eV_of_the_valence_band_top_percent": {"Fe 3d": 92, "F 2p": 5, "Ti 3d": 2}, "shares_within_0.3_eV_of_the_conduction_band_bottom_percent": {"Ti 3d": 82, "F 2p": 14, "Fe 3d": 1, "the rest": 3}, "shares_of_the_highest_filled_state_percent": {"Fe 3d": 92, "F 2p": 6, "Ti 3d": 2}, "shares_of_the_lowest_empty_state_percent": {"Ti 3d": 81, "F 2p": 12, "Fe 3d": 1, "the rest": 5}}, "structure": {"cell": {"a": 4.969, "b": 8.768, "c": 9.358, "beta": 90.26}, "sites": [["Fe", "2a", 0, 0, 0], ["Fe", "2b", 0, 0.3401, 0.5], ["Ti", "4c", 0.008, 0.6717, 0.2507], ["F", "4c", 0.1211, 0.5123, 0.6328], ["F", "4c", 0.1411, 0.8278, 0.135], ["F", "4c", 0.1641, 0.8128, 0.6327], ["F", "4c", 0.1836, 0.1828, 0.6314], ["F", "4c", 0.1865, 0.5256, 0.1341], ["F", "4c", 0.2062, 0.1552, 0.1328]], "relaxed_in": "r²SCAN+U (U = 2.5 eV on Fe and 1.4 eV on Ti)", "starting_structure": "a calculated one from the Alexandria database"}, "ground_state": {"method": "r²SCAN+U", "program": "our DFT code", "energy_above_hull_meV_per_atom": 9, "magnetic_order": "antiferromagnetic"}, "notes_on_the_results": {"notes": ["The remaining notes are on the crystal's structure and ground state.", "The crystal's relaxation began in space group P-31c with 16 atoms in the primitive cell, and didn't keep that symmetry.", "The crystal lies 9 meV per atom above another structure of this formula, one from our own calculations in space group P-1.", "The electrons with a U may settle in several states, and this is the lowest that a search found in this cell."]}, "run_times": {"this_property": ["Our DFT code, r²SCAN+U single point with density of states (32 atoms, 45 k-points, 462-point k-mesh for the density of states, spin-polarised): 7.4 min on 16 vCPUs (AMD EPYC)."]}}